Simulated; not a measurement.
{"formula": "KIrCl6", "space_group": "F-43m", "property": "magnetic ground state among collinear orders", "method": {"name": "r²SCAN+rVV10", "program": "dft", "known_error": "On oxides and halides that come out as metals without a U in our tests, it told rightly whether a magnet has a net moment or is an antiferromagnet in 25 of 44, and gave moments to 32 of 38 that have no magnetic order. Its competing phases and elements may have used any of our builds. Put on one zero, their energies agreed within 0.13 meV per atom in nine of ten, but about one magnetic run in fifty ended in another state."}, "notes": ["The moments are spins alone, and a site's is that within a sphere whose radius is about 0.4 of its atom's shortest bond. That holds only a third to three quarters of a 4d or 5d ion's spin.", "The values with spin–orbit coupling rest on a further run, with no atom moved and the spins started along c. All the others leave it out.", "Without a U, r²SCAN+rVV10 can turn an insulating oxide or halide with moments into a metal.", "The magnetic orders were compared without spin–orbit coupling, which is strong on Ir, and can change which is lowest.", "r²SCAN+rVV10 can give a metal moments that are too large, or that the real one lacks, and can choose the wrong order."], "caution": "Some of these results are doubtful; see the notes after them.", "structure": {"cell": {"a": 9.533}, "sites": [["K", "4a", 0, 0, 0], ["Ir", "4c", 0.25, 0.25, 0.25], ["Cl", "24g", 0.0087, 0.25, 0.25]], "relaxed_in": "r²SCAN+rVV10", "starting_structure": "a calculated one, made by putting other elements into a structure from the Materials Project or the Crystallography Open Database and relaxing it with the learned potential PET-OMat"}, "values": {"magnetic_order": "ferromagnetic", "kind_of_order_is_decided_in_this_method": true, "net_moment_μB_per_formula_unit": 2.0, "magnetisation_T": 0.11, "site_moments_μB": {"Ir": 0.91, "Cl": 0.11}, "spin_polarisation_at_fermi_level_percent": -100, "whole_band_gap_of_the_insulating_spin_eV": 2.31, "with_spin_orbit": {"sizes_of_spin_moments_μB": {"Ir": 0.72}, "net_spin_moment_μB_per_formula_unit": 1.57}, "without_it_on_the_same_k_points": {"sizes_of_spin_moments_μB": {"Ir": 0.9}, "net_spin_moment_μB_per_formula_unit": 2.0}, "list_of_orders": [{"order": "parallel spins", "energy_meV_per_magnetic_atom": 0}, {"order": "spins opposed in half of the Ir–Ir pairs at 6.74 Å", "energy_meV_per_magnetic_atom": 12.6}, {"order": "spins opposed in 1/4 of the Ir–Ir pairs at 6.74 Å", "energy_meV_per_magnetic_atom": 14.0}, {"order": "spins opposed in 2/3 of the Ir–Ir pairs at 6.74 Å", "energy_meV_per_magnetic_atom": 30}]}, "ground_state": {"method": "r²SCAN+rVV10", "program": "dft", "energy_above_hull_meV_per_atom": 44}, "notes_on_the_results": {"notes": ["By their coarse meshes of k-points, the list's energies can be several meV off.", "The polarisation is averaged over about 0.1 eV, and is negative since it favours the minority spin.", "Another structure of this formula, one from Alexandria in space group C2/c, lies 21 meV per atom below the crystal.", "This is the lowest state found from nine collinear starts. The list's distances and energies, per Ir, are from rougher runs with fewer k-points, on the structure relaxed from parallel spins. With the full k-points, and relaxed only where that promised a gain, the best other state lies 8.0 meV per Ir higher. The list leaves out the state without moments, which lies at +198.", "It is a half-metal, with its gap in the majority spin.", "Spin–orbit coupling takes the ground state's density of states at the Fermi level from 0.63 to 0.36 per eV per atom. So large a change may come from a sharp peak, and is then unreliable.", "By the formula's charges, its Ir has four 5d electrons, and in an octahedron spin–orbit coupling usually leaves such an ion with no moment (J = 0). So the real crystal may well have no moments on Ir, and no order of them. In our tests K₂OsBr₆ and Ba₂YIrO₆ kept their moments even with the coupling, though both are really non-magnetic (Warzanowski et al., doi:10.1103/PhysRevB.108.125120, 2023; and Hammerath et al., arXiv:1707.06027, 2017)."]}}